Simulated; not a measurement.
{"formula": "NaPtIO6", "space_group": "P-31c", "property": "band gap", "method": {"name": "HSE06, without phonons or spin–orbit coupling, but for the values that name the coupling", "program": "dft", "known_error": "We have no test on such crystals, and in our tests on nine compounds of Pd, Pt or Ir without moments, none an oxide, fluoride or chloride, HSE06 missed the measured gap by 0.3 eV on average, either way."}, "notes": ["If this gap lies between the filled and the empty d levels of Pt, excitations within that shell can absorb light far below it.", "HSE06's band edges were sought on its k-mesh, at points where the ground state's bands lie at or near their edges, and where its own levels pointed to a narrower gap. So a place that symmetry doesn't fix is usually taken from those bands, and is only rough.", "The change that spin–orbit coupling makes to the gap is from HSE06 made self-consistent with it.", "Coordinates of k are in the reciprocal axes of the conventional cell."], "values": {"band_gap_eV": 3.87, "gap_type": "indirect", "valence_top_at": "near k = (0.5, −0.25, 0.42)", "conduction_bottom_at": "Γ", "least_direct_gap_eV": 3.94, "least_direct_gap_at": "near k = (0.25, 0.25, 0.42)", "band_gap_with_spin_orbit_eV": 3.77, "least_direct_gap_with_spin_orbit_eV": 3.82}, "structure": {"cell": {"a": 5.169, "c": 10.176}, "sites": [["Na", "2b", 0, 0, 0], ["Pt", "2c", "1/3", "2/3", 0.25], ["I", "2d", "2/3", "1/3", 0.25], ["O", "12i", 0.0144, 0.3718, 0.6459]], "relaxed_in": "r²SCAN", "starting_structure": "a calculated one from the Alexandria database"}, "ground_state": {"method": "r²SCAN", "program": "dft", "energy_above_hull_meV_per_atom": 0, "band_gap_eV": 2.6, "band_gap_with_spin_orbit_eV": 2.52, "magnetic_order": "none"}, "run_times": {"this_property": ["HSE06 single point with band energies, 2 runs (18 atoms): 13 s (32 k-points, bands at 4 k-points) and 62 s (48 k-points, bands at 5 k-points) on 16 vCPUs.", "HSE06+SOC single point with band energies (18 atoms, 32 k-points, bands at 4 k-points): 3.1 min on 32 vCPUs (Intel Xeon).", "Together these used 2.0 vCPU-hours."]}}